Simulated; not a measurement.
{"formula": "Gd2O3", "space_group": "R-3c", "property": "band gap", "method": {"name": "HSE06, without phonons or spin–orbit coupling", "program": "dft"}, "notes": ["HSE06's band edges were sought on its k-mesh, at points where the ground state's bands lie at or near their edges, and where its own levels pointed to a narrower gap. So a place that symmetry doesn't fix is usually taken from those bands, and is only rough.", "HSE06 with spin–orbit coupling isn't set up here for magnets.", "Coordinates of k are in the reciprocal axes of the conventional cell.", "The remaining notes are on the crystal's structure and ground state.", "r²SCAN can choose the wrong magnetic order, or give one to a crystal that really has none."], "caution": "The crystal's structure or ground state is in some doubt; see the notes after the results.", "values": {"band_gap_eV": 5.55, "gap_type": "indirect", "valence_top_at": "near k = (0, 0.5, 0.57)", "conduction_bottom_at": "Γ", "least_direct_gap_eV": 5.81, "least_direct_gap_at": "Γ", "band_gap_with_spin_orbit_eV": null}, "measured": ["Measured on Gd2O3 (Ia-3): band gap 5.5 eV.", "Measured on Gd2O3 (Ia-3): band gap 5.6 eV.", "Measured on Gd2O3 (C2/m): optical gap 5.1 eV (roughly, at an unstated temperature, by electron energy-loss spectroscopy, on a thinned polycrystal)."], "structure": {"cell": {"a": 5.899, "c": 15.235}, "sites": [["Gd", "12c", 0, 0, 0.1406], ["O", "18e", 0.2907, 0, 0.25]], "relaxed_in": "r²SCAN", "starting_structure": "a calculated one from the Alexandria database"}, "ground_state": {"method": "r²SCAN", "program": "dft", "energy_above_hull_meV_per_atom": 49, "band_gap_eV": 4.45, "magnetic_order": "antiferromagnetic"}, "notes_on_the_results": {"notes": ["The remaining notes are on the crystal's structure and ground state.", "The crystal lies 49 meV per atom above another structure of this formula, a measured one (COD 4004084) in space group Ia-3."], "on_the_method": {"known_error": "In our tests on crystals other than halides to which it gave 4 to 6 eV, HSE06 missed 14 measured band gaps by 0.4 eV on average, nearly always too narrow, and 28 edges of absorption by as much, either way."}}, "run_times": {"this_property": ["HSE06 single point with band energies (10 atoms, 50 k-points, bands at 6 k-points, spin-polarised): 45 s on 16 vCPUs (AMD EPYC)."]}}